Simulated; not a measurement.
{"formula": "LaScO3", "space_group": "Pnma", "property": "an insulator's gap by GW with its levels iterated, and r²SCAN's screening held", "method": {"name": "evGW₀, starting from the crystal as relaxed in r²SCAN", "program": "VASP 6.6.1; our DFT code", "as_run": ["evGW₀, by VASP on top of our DFT code's G₀W₀, on the structure that r²SCAN relaxed in our DFT code, without spin–orbit coupling or phonons. The levels in G are iterated, while the orbitals and the screening stay r²SCAN's."], "by_quantity": ["band gap, least direct gap: evGW₀"], "in_general": "The quasiparticle levels are put back into the Green's function until they reproduce themselves, while the orbitals and the screening stay r²SCAN's. That suits s and p semiconductors, and fails where r²SCAN's bands are poor. Spin–orbit coupling and phonons are left out. On nine simple solids it missed measured gaps, with phonons' effect removed, by 0.1 eV on average and 0.4 at worst. Our DFT code calculates the first step and VASP the further cycles. Our own scripts extrapolate the first step in plane waves and k-points, add the cycles' change, and interpolate onto denser bands.", "caveats": ["r²SCAN puts the empty f levels of La among the d levels and mixes the two, which GW on fixed orbitals can't undo. Where those states form the conduction bottom, the gap can come out too wide. In our tests on eleven such crystals, a start from HSE06 gave from 0.7 eV less to 0.5 more than one from r²SCAN, and 0.2 less in the median, where in other wide gaps it gives 0.2 to 0.5 more."]}, "notes": ["evGW₀, by VASP on top of our DFT code's G₀W₀, on the structure that r²SCAN relaxed in our DFT code, without spin–orbit coupling or phonons. The levels in G are iterated, while the orbitals and the screening stay r²SCAN's.", "r²SCAN puts the empty f levels of La among the d levels and mixes the two, which GW on fixed orbitals can't undo. Where those states form the conduction bottom, the gap can come out too wide. In our tests on eleven such crystals, a start from HSE06 gave from 0.7 eV less to 0.5 more than one from r²SCAN, and 0.2 less in the median, where in other wide gaps it gives 0.2 to 0.5 more."], "caution": "Some of these results are doubtful; see the notes after them.", "values": {"band_gap_by_evGW₀_in_eV": 7.55, "least_direct_gap_by_evGW₀_in_eV": 7.55}, "structure": {"cell": {"a": 5.796, "b": 8.097, "c": 5.678}, "sites": [["La", "4c", 0.0438, 0.25, 0.4891], ["Sc", "4a", 0, 0, 0], ["O", "4c", 0.4679, 0.25, 0.598], ["O", "8d", 0.2042, 0.5522, 0.7043]], "relaxed_in": "r²SCAN", "starting_structure": "a measured one from the Crystallography Open Database"}, "notes_on_the_results": {"notes": ["Band gap by evGW₀: 7.55 eV, direct, at Γ. Other k-points, in another valley or along a flat band, lie so near an edge in energy that whether the gap is direct is too close to tell. Taken at face value, the valence band is 0.02 eV lower at a point near k = (0.09, 0, 0.24) than at Γ. Here k is in the reciprocal axes of the conventional cell.", "Between the two edge states r²SCAN gives a gap of 4.88 eV, one step of GW from it gives 6.98 and evGW₀ gives 7.55.", "One step keeps only the share Z of the correction, 0.77 at the top and 0.80 at the bottom, and iterating the levels restores part of the rest.", "Convergence: the first step is our DFT code's, extrapolated in its k-mesh and basis, with a remainder that is fitted to higher cutoffs in small cells. What the cycles add to it is VASP's, on 8 k-points with the screening cut off at 100 eV. The numerical error is about ±0.10 eV, its largest part from the first step's extrapolations."], "on_the_method": {"caveats": ["The numerical error is about ±0.10 eV, its largest part from the first step's extrapolations."], "uncertainty_of_the_calculation": {"band gap": "0.1 eV"}}}, "run_times": {"this_calculation": ["Our DFT code, G₀W₀@r²SCAN quasiparticle energies with their ground state, 4 runs (20 atoms): from 13 s (2 k-points, 685 bands, 100 eV screening cutoff) to 75 s (2 k-points, 1,362 bands, 165 eV screening cutoff) on 4 vCPUs (AMD EPYC), summing to 2.7 min.", "Our DFT code, G₀W₀@r²SCAN quasiparticle energies with their ground state, 2 runs (20 atoms): 27 s (3×3×3 k-mesh, 685 bands, 100 eV screening cutoff) and 51 s (2 k-points, 2,617 bands, 260 eV screening cutoff) on 16 vCPUs (AMD EPYC).", "Our DFT code, r²SCAN single point with band energies (20 atoms, 36 k-points, bands at 8 k-points): 12 s on 4 vCPUs (AMD EPYC)."]}}